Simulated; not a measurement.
{"formula": "EuMnFeCmO6", "space_group": "F-43m", "property": "band gap", "method": {"name": "HSE06, without phonons or spin–orbit coupling", "program": "our DFT code", "known_error": "In our tests on three rock-salt chalcogenides of divalent europium, HSE06's gap was 1 to 1.5 eV narrower than the measured one, and we have no test on its other compounds."}, "notes": ["With divalent europium this gap depends on the code: VASP's is usually about 0.3 eV narrower than our DFT code's.", "HSE06 can hold up moments and open a false gap in a compound that is really a metal, as many with one d electron or a mixed valence are.", "HSE06 with spin–orbit coupling isn't set up here for magnets.", "The remaining notes are on the crystal's structure and ground state.", "Nearly all the compounds of Cm from which the hull is built are copies of like elements' compounds, so a missing competing phase is likelier than usual.", "r²SCAN can make the volume of a compound of divalent Eu 5% too small.", "r²SCAN+U can choose the wrong magnetic order, or give one to a crystal that really has none."], "caution": "The crystal's structure or ground state is in some doubt; see the notes after the results.", "structure": {"cell": {"a": 7.674}, "sites": [["Eu", "4a", 0, 0, 0], ["Mn", "4c", 0.25, 0.25, 0.25], ["Fe", "4d", 0.75, 0.75, 0.75], ["Cm", "4b", 0.5, 0.5, 0.5], ["O", "24g", 0.0051, 0.25, 0.25]], "relaxed_in": "r²SCAN+U (U = 1.7 eV on Mn and 2.5 eV on Fe)", "starting_structure": "a guess, made by putting other elements into another crystal's structure, with its cell estimated from like compounds, by learned potentials and a fit to DFT's volumes"}, "values": {"band_gap_eV": 0.19, "gap_type": "direct", "valence_top_at": "Γ", "conduction_bottom_at": "Γ", "least_direct_gap_eV": 0.19, "band_gap_with_spin_orbit_eV": null, "sizes_of_the_largest_moments_within_atomic_spheres_μB": {"Cm": 6.74, "Eu": 6.74, "Fe": 3.9, "Mn": 2.67, "O": 0.1}}, "ground_state": {"method": "r²SCAN+U", "program": "our DFT code", "energy_above_hull_meV_per_atom": 107, "band_gap_eV": 0.0, "band_gap_with_spin_orbit_eV": 0.0, "magnetic_order": "ferrimagnetic"}, "notes_on_the_results": {"notes": ["Both edges belong to the minority spin.", "The remaining notes are on the crystal's structure and ground state.", "r²SCAN puts europium's filled 4f states too high, which often closes a gap, and then makes its magnetic order unreliable. In that functional the crystal's electrons nearly fill whole bands, so the real one may well be a semiconductor.", "Spin–orbit coupling takes the ground state's density of states at the Fermi level from 0.20 to 0.47 per eV per atom."]}, "run_times": {"this_property": ["Our DFT code, HSE06 single point with band energies, 4 runs (10 atoms, 5×5×5 k-mesh, spin-polarised): from 2.3 min (bands at 2 k-points) to 2.5 min (bands at 3 k-points) on 16 vCPUs (Intel Xeon), summing to 9.6 min.", "Our DFT code, PBEsol+U single point, 6 runs (10 atoms, 3×3×3 k-mesh, spin-polarised): 12 to 17 s each on 4 vCPUs (Intel Xeon), summing to 91 s.", "Our DFT code, PBEsol+U search for the lowest filling of the orbitals (10 atoms, 3×3×3 k-mesh, spin-polarised, light settings): 11 s on 4 vCPUs (Intel Xeon).", "Together these used 2.7 vCPU-hours."]}}